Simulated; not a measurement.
{"formula": "ZnNiFe4O8", "space_group": "R3m", "property": "effective masses", "method": {"name": "r²SCAN+U without spin–orbit coupling or phonons, as the bare bands' conductivity masses, averaged over each edge's carriers at 300 K", "program": "The DFT code and BoltzTraP2 26.3.1"}, "notes": ["A carrier's mass is the harmonic mean over directions.", "The distance to the next band is the least at one k-point, among the states within 0.1 eV of the edge.", "A density-of-states mass is that of one band with both spins which would hold as many carriers.", "The moments are held in their order, which a real crystal may have lost at 300 K. Another order, even of nearly the same energy, can halve or double a heavy mass.", "These masses can depend strongly on the U, and with the same U two codes differed by a quarter in one of our tests. Real carriers in such a crystal may hop as small polarons, which are left out.", "Coordinates of k are in the reciprocal axes of the conventional cell.", "The remaining notes are on the crystal's structure and ground state.", "In our tests on oxides, the gap in r²SCAN with a U missed measured ones by 0.5 eV on average, and was about as often too wide as too narrow.", "r²SCAN+U can choose the wrong magnetic order, or give one to a crystal that really has none.", "With a U, an order of the d orbitals can distort a crystal far more than it really does."], "caution": "Some of these results are doubtful; see the notes after them.", "values": {"electron_mass_mₑ": 1.5, "electron_masses_by_direction_mₑ": {"in the ab plane": 1.5, "along c": 1.5}, "electron_density_of_states_mass_mₑ": 1.4, "effective_density_of_conduction_states_at_300_K_per_cm3": 4.3e+19, "conduction_bottom_at": "Γ", "distance_to_the_next_conduction_band_of_its_spin_eV": 0.0, "distance_to_the_conduction_bottom_of_the_other_spin_eV": 1.44, "hole_mass_mₑ": 3.8, "hole_masses_by_direction_mₑ": {"in the ab plane": 7.1, "along c": 1.9}, "hole_density_of_states_mass_mₑ": 8.6, "effective_density_of_valence_states_at_300_K_per_cm3": 6.3e+20, "valence_top_at": "zone-boundary point k = (0.5, 0, 0.5)", "distance_to_the_next_valence_band_of_its_spin_eV": 0.0, "distance_to_the_valence_top_of_the_other_spin_eV": 0.5}, "structure": {"cell": {"a": 5.955, "c": 14.742}, "sites": [["Zn", "3a", 0, 0, 0], ["Ni", "3a", 0, 0, 0.2526], ["Fe", "3a", 0, 0, 0.6242], ["Fe", "9b", 0.167, 0.833, 0.4586], ["O", "3a", 0, 0, 0.3871], ["O", "3a", 0, 0, 0.8654], ["O", "9b", 0.1532, 0.8468, 0.7109], ["O", "9b", 0.1782, 0.8218, 0.2043]], "relaxed_in": "r²SCAN+U (U = 2.4 eV on Ni and 2.5 eV on Fe)", "starting_structure": "a calculated one from the Materials Project"}, "ground_state": {"method": "r²SCAN+U", "program": "dft", "energy_above_hull_meV_per_atom": 61, "magnetic_order": "ferrimagnetic"}, "notes_on_the_results": {"notes": ["Two bands of one spin meet at the conduction bottom, to within 5 meV.", "HSE06 puts the valence top at Γ, so the holes' masses may differ from these.", "The remaining notes are on the crystal's structure and ground state.", "The crystal's structure is within 0.1 Å of space group F-43m.", "The crystal's relaxation began in space group F-43m with 14 atoms in the primitive cell, and didn't keep that symmetry.", "Another structure of this formula, one from the Materials Project in space group R3m, lies 54 meV per atom below the crystal.", "In rougher runs, whose k-points may differ, another magnetic order lies only 1.6 meV per Ni or Fe atom above the one that is given, and has a gap in r²SCAN+U that is about 0.4 eV wider."], "on_the_method": {"known_error": "We have no test on magnets or on bands as narrow as its holes', whose masses depend strongly on the functional and the U, and whose real carriers often hop as small polarons."}}, "run_times": {"this_property": ["r²SCAN+U single point with band energies, 6 runs (14 atoms, 400 k-points, spin-polarised): from 19 s (bands at 10 k-points) to 55 s (bands at 320 k-points) on 16 vCPUs (AMD EPYC), summing to 3.9 min.", "BoltzTraP2, band interpolation and Boltzmann transport (14 atoms, 10 bands, 540 irreducible k-points): 25 s on 4 vCPUs (Intel Xeon).", "Together these used 64 vCPU-minutes."]}}